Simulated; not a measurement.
{"formula": "Ba4OI6", "space_group": "P6_3mc", "property": "band gap under pressure", "method": {"name": "r²SCAN+rVV10, from cells of slightly less and more volume with the shape and atoms relaxed, at 0 K", "program": "dft", "known_error": "In our tests of r²SCAN on nine mostly stiff crystals without moments, the gap's dE/d ln V was on average 1.0 eV from the measured one and its dE/dP 7 meV per GPa, though a soft crystal's error per GPa can be many times that."}, "notes": ["The slopes leave out spin–orbit coupling, which can change them.", "The remaining notes are on the crystal's structure and ground state.", "The gap of a halide in r²SCAN+rVV10 is typically 25 to 35% too narrow, by our tests.", "With spin–orbit coupling a gap in r²SCAN+rVV10 is usually too narrow, so it needn't be nearer the real one than the gap without."], "caution": "Some of these results are doubtful; see the notes after them.", "values": {"gap_slope_with_pressure_meV_per_GPa": -19.1, "gap_slope_with_log_volume_eV": 0.49, "least_direct_gap_slope_with_log_volume_eV": 0.4, "hydrostatic_bulk_modulus_GPa": 25.8}, "structure": {"cell": {"a": 10.879, "c": 8.428}, "sites": [["Ba", "2b", "1/3", "2/3", 0], ["Ba", "6c", 0.2041, 0.7959, 0.393], ["O", "2b", "1/3", "2/3", 0.2989], ["I", "6c", 0.1363, 0.8637, 0.0083], ["I", "6c", 0.4679, 0.5321, 0.6966]], "relaxed_in": "r²SCAN+rVV10", "starting_structure": "a measured one from the Crystallography Open Database"}, "ground_state": {"method": "r²SCAN+rVV10", "program": "dft", "energy_above_hull_meV_per_atom": 0, "band_gap_eV": 4.42, "band_gap_with_spin_orbit_eV": 4.11, "magnetic_order": "none"}, "notes_on_the_results": {"notes": ["With 2% less and more volume (steps of 0.02 in ln V), and the shape and atoms relaxed, the pressure changes by +0.54 and −0.49 GPa, which is a bulk modulus of 25.8 GPa. Each 1% of volume changes a by 0.29% and c by 0.41%.", "The r²SCAN+rVV10 gap changes by −11 meV when squeezed and by +8 meV when stretched, so dE/d ln V is 0.49 eV and dE/dP is −19.1 meV per GPa.", "The least direct gap changes by −9 meV when squeezed and by +7 meV when stretched, so its dE/d ln V is 0.40 eV and its dE/dP is −15.4 meV per GPa.", "A slope of under 1 eV in the volume is within the method's error, so even its sign is unsure.", "The remaining notes are on the crystal's structure and ground state.", "The ground state's band edges weren't searched for again with spin–orbit coupling, so its gap with that may be too wide."]}, "run_times": {"this_property": ["r²SCAN+rVV10 relaxation in a fixed cell, 5 runs (22 atoms, 80 k-points): from 20 s (1 step) to 66 s (5 steps) on 16 vCPUs (AMD EPYC), summing to 3.6 min.", "r²SCAN+rVV10 single point with band energies, 3 runs (22 atoms, 3×3×3 k-mesh, bands at 19 k-points): 24 to 31 s each on 16 vCPUs (AMD EPYC), summing to 81 s.", "Together these used 79 vCPU-minutes."]}}